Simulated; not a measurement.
{"formula": "SrSnBr4", "space_group": "C2/m", "property": "spin–orbit splittings at the band edges", "method": {"name": "r²SCAN with spin–orbit coupling", "program": "dft", "known_error": "In our tests on 11 semiconductors with no atom heavier than tellurium, r²SCAN's split-off energies were typically 5% under the measured ones (in Carrier and Wei, arXiv:cond-mat/0403409), while its gaps are usually too narrow, and its spin splittings have had only one test against measurement (Sakano et al., arXiv:1205.3005)."}, "notes": ["The bands, and so the gap, were made self-consistent with spin–orbit coupling, with no atom moved.", "The crystal has an inversion, which with time reversal keeps every level twofold, so no band's spins are split.", "Coordinates of k are in the reciprocal axes of the conventional cell.", "The remaining notes are on the crystal's structure and ground state.", "The gap of a halide in r²SCAN+rVV10 is typically 25 to 35% too narrow, by our tests."], "values": {"r²SCAN_gap_without_the_coupling_eV": 2.71, "r²SCAN_gap_with_the_coupling_eV": 2.65, "valence_top_at": "near k = (0.03, 0.34, 0)", "conduction_bottom_at": "zone-boundary point k = (1, 0, 0)", "valence_spin_splitting_meV": 0, "valence_spin_splitting_coefficient_α_eV_Å": 0, "conduction_spin_splitting_meV": 0, "conduction_spin_splitting_coefficient_α_eV_Å": 0}, "structure": {"cell": {"a": 14.564, "b": 4.429, "c": 7.697, "beta": 121.79}, "sites": [["Sr", "2a", 0, 0, 0], ["Sn", "2d", 0, 0.5, 0.5], ["Br", "4i", 0.1298, 0, 0.7919], ["Br", "4i", 0.3713, 0, 0.6989]], "relaxed_in": "r²SCAN+rVV10", "starting_structure": "a calculated one, made by putting other elements into a structure from the Materials Project or the Crystallography Open Database and relaxing it with the learned potential PET-OMat"}, "ground_state": {"method": "r²SCAN+rVV10", "program": "dft", "energy_above_hull_meV_per_atom": 56, "magnetic_order": "none"}, "notes_on_the_results": {"notes": ["Without the coupling, neither edge is a threefold level that lies clear of the other bands, so no split-off energy is given."]}, "run_times": {"this_property": ["r²SCAN single point, 2 runs (6 atoms): 4 s (45 k-points) and 11 s (189 k-points) on 4 vCPUs (Intel Xeon).", "r²SCAN single point with band energies, 2 runs (6 atoms, 45 k-points): 11 s (bands at 104 k-points) and 11 s (bands at 29 k-points) on 4 vCPUs (Intel Xeon).", "r²SCAN+SOC single point with band energies (6 atoms, 45 k-points, with a search for the band edges over many further k-points): 8 s on 16 vCPUs (AMD EPYC).", "Together these used 4.6 vCPU-minutes."]}}